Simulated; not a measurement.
{"formula": "Mn2NiPtSb2", "space_group": "R3m", "property": "plasma frequency and Fermi velocity", "method": {"name": "r²SCAN", "program": "The DFT code and BoltzTraP2 26.3.1", "known_error": "In our tests on 28 metals, its plasma frequencies missed the measured ones by 13% in the median and were mostly too high, most of all in the magnets Fe and FeSn, at 1.7 and 2.6 times the measured."}, "notes": ["BoltzTraP2 interpolated the bands from 213 irreducible k-points. The sums over the Fermi surface are at 300 K, without spin–orbit coupling. The plasma frequency is Drude's, unscreened. All electrons are taken to have one mean free path λ, which isn't calculated. Correlations that make electrons heavier are left out.", "These are the figures of the magnetic order that is given, and can change much with that order.", "The remaining notes are on the crystal's structure and ground state.", "r²SCAN can give a metal moments that are too large, or that the real one lacks, and can choose the wrong order.", "r²SCAN's large moments on Mn made several metals' volumes over 5% too large in our tests."], "values": {"plasma_frequency_eV": 4.84, "rms_fermi_velocity_1e5_m_per_s": 7.32, "resistivity_times_mean_free_path_1e-16_ohm_m2": 16.2, "lowest_plasma_frequency_eV": 4.45, "highest_plasma_frequency_eV": 5.02, "resistivity_times_mean_free_path_along_best_axis_1e-16_ohm_m2": 15.0, "resistivity_times_mean_free_path_along_worst_axis_1e-16_ohm_m2": 19.3, "spin_polarisation_of_current_percent": 80}, "structure": {"cell": {"a": 4.27, "c": 21.103}, "sites": [["Mn", "3a", 0, 0, 0], ["Mn", "3a", 0, 0, 0.4919], ["Ni", "3a", 0, 0, 0.1198], ["Pt", "3a", 0, 0, 0.6207], ["Sb", "3a", 0, 0, 0.2395], ["Sb", "3a", 0, 0, 0.7492]], "relaxed_in": "r²SCAN", "starting_structure": "a calculated one from the Materials Project"}, "ground_state": {"method": "r²SCAN", "program": "dft", "energy_above_hull_meV_per_atom": 11, "magnetic_order": "ferromagnetic"}, "notes_on_the_results": {"notes": ["The plasma frequency is 5.02 eV in the ab plane and 4.45 along c, with a root mean square of 4.84.", "The resistivity times λ is 15.0 × 10⁻¹⁶ Ω m² in the ab plane and 19.3 along c, with a harmonic mean of 16.2.", "The mean plasma frequency is 4.59 eV for the majority spin and 1.53 eV for the minority spin, which add in squares. In these sums the two spins have 0.22 and 0.09 states per eV and atom, with root-mean-square velocities of 8.22 and 4.33 × 10⁵ m/s. With one relaxation time, the current's spin polarisation is 80%, in favour of the majority spin."]}, "run_times": {"this_property": ["r²SCAN single point with band energies, 3 runs (6 atoms, 864 k-points, spin-polarised): from 25 s (bands at 98 k-points) to 34 s (bands at 320 k-points) on 16 vCPUs (AMD EPYC), summing to 89 s.", "BoltzTraP2, band interpolation and Boltzmann transport, 2 runs (6 atoms, 8 bands): 22 s (213 irreducible k-points) and 25 s (98 irreducible k-points) on 4 vCPUs (AMD EPYC).", "Together these used 27 vCPU-minutes."]}}